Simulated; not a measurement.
{"formula": "ScAuGe", "space_group": "F-43m", "property": "piezoelectric response", "method": {"name": "r²SCAN, from the Berry phases and stresses of strained cells, the Born charges and the vibrations at Γ, at 0 K", "program": "dft", "known_error": "In our tests of r²SCAN on three crystals like wurtzite, d₃₃ was 2 to 20% from the measured one, and a soft crystal's coefficients, or those whose electrons' and atoms' parts largely cancel, can be much further off."}, "notes": ["The coefficients are the independent ones of one domain, in Voigt's notation, with x along a and y in the plane of a and b. e is for a held strain, and d for a free crystal. Both change sign in the inverted crystal.", "The values leave out spin–orbit coupling.", "The remaining notes are on the crystal's structure and ground state.", "In an intermetallic compound, boride, carbide or silicide of a transition metal, the gap in r²SCAN can be too wide as well as too narrow.", "With spin–orbit coupling a gap in r²SCAN is usually too narrow, so it needn't be nearer the real one than the gap without."], "caution": "Some of these results are doubtful; see the notes after them.", "structure": {"cell": {"a": 6.234}, "sites": [["Sc", "4a", 0, 0, 0], ["Au", "4c", 0.25, 0.25, 0.25], ["Ge", "4b", 0.5, 0.5, 0.5]], "relaxed_in": "r²SCAN", "starting_structure": "a calculated one from the Materials Project"}, "values": {"largest_longitudinal_e_C_per_m2": 0.6, "largest_longitudinal_d_pC_per_N": 4.8, "largest_shear_d_pC_per_N": 8.4, "size_of_hydrostatic_d_pC_per_N": 0.0, "largest_longitudinal_g_mV_m_per_N": 25.9, "largest_thickness_coupling_k2_percent": 1.0, "largest_shear_thickness_coupling_k2_percent": 2.3, "largest_clamped_film_e31f_C_per_m2": 0.52, "largest_harvesting_figure_GPa": 1.5, "e_C_per_m2": {"e14": 0.52}, "d_pC_per_N": {"d14": 8.4}, "elastic_constants_GPa": {"C11": 147, "C12": 89.0, "C44": 62.2}}, "ground_state": {"method": "r²SCAN", "program": "dft", "energy_above_hull_meV_per_atom": 11, "magnetic_order": "none"}, "notes_on_the_results": {"notes": ["The longitudinal e is largest in size along [111], at +0.60 C/m². Of that, +0.10 comes from the electrons with the atoms held, and +0.50 from the atoms' shifts, to which the vibration at 228 cm⁻¹ (86% Sc, by kinetic energy) gives +0.55.", "A plate's most nearly longitudinal thickness vibration has a coupling k² of up to 1.0%, with the plate's normal along [111]. Along it, the static permittivity with the cell held is 20.7, and the stiffness against stretching is 191 GPa. A shear thickness vibration's k² is up to 2.3%, with the normal along [110]. Its motion is along (x, y, z) = (0.00, 0.00, 1.00), with an e of 0.52 C/m² in size and a stiffness at zero field of 62.2 GPa. The static permittivity along that normal is 20.7.", "In a film that its substrate holds in the plane, the transverse coefficient e₃₁,f, which is the charge on its faces for a stretch in the plane, is up to 0.52 C/m² in size, with the film's normal along [001]. With that normal, e₃₁,f is −0.52 C/m² for a stretch along (x, y, z) = (0.71, −0.71, 0.00), against +0.52 for one across that. Of the −0.52, −0.09 comes from the electrons with the atoms held, and −0.43 from the atoms' shifts, to which the vibration at 228 cm⁻¹ (86% Sc, by kinetic energy) gives −0.47. The harvesting figure e₃₁,f²/ε is up to 1.5 GPa, with the normal along [001], where the film's relative permittivity is 20.7.", "In size, the largest longitudinal d is 4.8 pC/N, along [111]. The largest voltage coefficient g of a plate with electrodes on its faces, which is d over the free crystal's permittivity, both along its normal, is 25.9 mV m/N, along [111]. The largest shear coefficient of any cut is 8.4 pC/N in size, with the field along [001], and the shear in the plane normal to the field. The crystal isn't polar, so an equal pressure on all sides gives no polarisation.", "A run warned that its k-mesh is coarse for the Berry phase, since the states at two neighbouring points overlap by only 0.78. So e and the figures that follow from it may be off, by an amount that we haven't tested.", "The remaining notes are on the crystal's structure and ground state.", "The crystal lies 11 meV per atom above another structure of this formula, a measured one (COD 1510169) in space group P6_3mc."]}, "run_times": {"this_property": ["r²SCAN DFPT Γ-point phonons, permittivity and Born charges with their ground state (3 atoms, 7×7×7 k-mesh, further k-points of its own for the field's response): 36 s on 4 vCPUs (Intel Xeon).", "r²SCAN single point with Berry-phase polarisation, 3 runs (3 atoms, 10×10×10 k-mesh): 6 to 14 s each on 4 vCPUs (Intel Xeon), summing to 33 s.", "Together these used 4.6 vCPU-minutes."]}}